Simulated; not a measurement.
{"formula": "CaSb2S4", "space_group": "C2", "property": "infrared spectrum", "method": {"name": "r²SCAN+rVV10, from the harmonic vibrations at Γ and the Born charges, with the response to a field in r²SCAN", "program": "dft", "known_error": "In our tests of r²SCAN on 200 measured infrared and Raman lines of 41 crystals, half of the frequencies were within 1.6% and nine in ten within 7%, soft ones worst, but no intensity was compared with a measurement."}, "notes": ["By symmetry, the optical modes are 19A + 20B, seen in both Raman and infrared spectra.", "Only a few kinds of bond are examined in naming a mode's motion, so it may also stretch others.", "The lines are at their harmonic, transverse frequencies. Stability away from Γ wasn't calculated. Intensities are areas, averaged over directions and for a mole of the formula as it's written. A relative one has the largest as 100. Brackets give the direction of the field that is absorbed. Only the main shares of the kinetic energy are given.", "The values leave out spin–orbit coupling.", "The remaining notes are on the crystal's structure and ground state.", "The gap in r²SCAN+rVV10 is typically 20 to 30% too narrow, by our tests."], "structure": {"cell": {"a": 12.26, "b": 9.383, "c": 8.591, "beta": 134.21}, "sites": [["Ca", "2a", 0, 0, 0], ["Ca", "2b", 0, 0.1527, 0.5], ["Sb", "4c", 0.0034, 0.4958, 0.7312], ["Sb", "4c", 0.2135, 0.8089, 0.6983], ["S", "4c", 0.0356, 0.8762, 0.7305], ["S", "4c", 0.0602, 0.2479, 0.8652], ["S", "4c", 0.1932, 0.4167, 0.6494], ["S", "4c", 0.193, 0.5497, 0.2411]], "relaxed_in": "r²SCAN+rVV10", "starting_structure": "a calculated one from the Alexandria database"}, "values": {"infrared_active_lines": 39, "strongest_line_cm-1": 209, "its_intensity_km_per_mol": 406, "total_intensity_km_per_mol": 3877, "highest_polar_longitudinal_frequency_cm-1": 361, "lines": [{"frequency_cm-1": 42, "symmetry": "A (∥ b)", "relative_intensity": 0, "raman_active": true, "kinetic_energy": "Sb 92%"}, {"frequency_cm-1": 59, "symmetry": "B (⊥ b)", "relative_intensity": 17, "raman_active": true, "kinetic_energy": "Sb 82%, S 16%"}, {"frequency_cm-1": 63, "symmetry": "B (⊥ b)", "relative_intensity": 72, "raman_active": true, "kinetic_energy": "Sb 59%, S 40%"}, {"frequency_cm-1": 69, "symmetry": "B (⊥ b)", "relative_intensity": 3, "raman_active": true, "kinetic_energy": "Sb 55%, S 37%"}, {"frequency_cm-1": 70, "symmetry": "A (∥ b)", "relative_intensity": 4, "raman_active": true, "kinetic_energy": "Sb 78%"}, {"frequency_cm-1": 76, "symmetry": "B (⊥ b)", "relative_intensity": 34, "raman_active": true, "kinetic_energy": "Sb 73%, S 19%"}, {"frequency_cm-1": 79, "symmetry": "A (∥ b)", "relative_intensity": 0, "raman_active": true, "kinetic_energy": "Sb 66%, S 28%"}, {"frequency_cm-1": 89, "symmetry": "B (⊥ b)", "relative_intensity": 56, "raman_active": true, "kinetic_energy": "S 65%, Sb 25%"}, {"frequency_cm-1": 95, "symmetry": "A (∥ b)", "relative_intensity": 0, "raman_active": true, "kinetic_energy": "Sb 70%, S 26%"}, {"frequency_cm-1": 101, "symmetry": "A (∥ b)", "relative_intensity": 9, "raman_active": true, "kinetic_energy": "S 51%, Ca 31%, Sb 18%"}, {"frequency_cm-1": 103, "symmetry": "B (⊥ b)", "relative_intensity": 26, "raman_active": true, "kinetic_energy": "S 68%, Sb 21%"}, {"frequency_cm-1": 110, "symmetry": "A (∥ b)", "relative_intensity": 0, "raman_active": true, "kinetic_energy": "Sb 63%, S 29%"}, {"frequency_cm-1": 124, "symmetry": "B (⊥ b)", "relative_intensity": 12, "raman_active": true, "kinetic_energy": "S 63%, Ca 20%, Sb 17%"}, {"frequency_cm-1": 124, "symmetry": "B (⊥ b)", "relative_intensity": 56, "raman_active": true, "kinetic_energy": "S 54%, Ca 28%, Sb 18%"}, {"frequency_cm-1": 129, "symmetry": "A (∥ b)", "relative_intensity": 9, "raman_active": true, "kinetic_energy": "S 55%, Ca 23%, Sb 21%"}, {"frequency_cm-1": 145, "symmetry": "B (⊥ b)", "relative_intensity": 48, "raman_active": true, "kinetic_energy": "Ca 49%, S 34%, Sb 17%"}, {"frequency_cm-1": 149, "symmetry": "B (⊥ b)", "relative_intensity": 61, "raman_active": true, "kinetic_energy": "S 43%, Ca 36%, Sb 21%"}, {"frequency_cm-1": 151, "symmetry": "A (∥ b)", "relative_intensity": 34, "raman_active": true, "kinetic_energy": "S 70%, Ca 25%"}, {"frequency_cm-1": 164, "symmetry": "A (∥ b)", "relative_intensity": 6, "raman_active": true, "kinetic_energy": "S 77%"}, {"frequency_cm-1": 168, "symmetry": "A (∥ b)", "relative_intensity": 7, "raman_active": true, "kinetic_energy": "S 67%, Ca 23%"}, {"frequency_cm-1": 170, "symmetry": "B (⊥ b)", "relative_intensity": 17, "raman_active": true, "kinetic_energy": "Ca 70%, S 23%"}, {"frequency_cm-1": 182, "symmetry": "A (∥ b)", "relative_intensity": 10, "raman_active": true, "kinetic_energy": "Ca 46%, S 30%, Sb 24%"}, {"frequency_cm-1": 186, "symmetry": "B (⊥ b)", "relative_intensity": 23, "raman_active": true, "kinetic_energy": "S 62%, Ca 33%"}, {"frequency_cm-1": 201, "symmetry": "B (⊥ b)", "relative_intensity": 23, "raman_active": true, "kinetic_energy": "S 48%, Ca 44%"}, {"frequency_cm-1": 202, "symmetry": "A (∥ b)", "relative_intensity": 10, "raman_active": true, "kinetic_energy": "S 90%"}, {"frequency_cm-1": 208, "symmetry": "A (∥ b)", "relative_intensity": 1, "raman_active": true, "kinetic_energy": "S 91%", "motion": "stretches Sb–S"}, {"frequency_cm-1": 209, "symmetry": "B (⊥ b)", "relative_intensity": 100, "raman_active": true, "kinetic_energy": "S 67%, Ca 30%"}, {"frequency_cm-1": 241, "symmetry": "B (⊥ b)", "relative_intensity": 58, "raman_active": true, "kinetic_energy": "S 83%", "motion": "stretches Sb–S"}, {"frequency_cm-1": 251, "symmetry": "A (∥ b)", "relative_intensity": 20, "raman_active": true, "kinetic_energy": "S 87%", "motion": "stretches Sb–S"}, {"frequency_cm-1": 254, "symmetry": "B (⊥ b)", "relative_intensity": 10, "raman_active": true, "kinetic_energy": "S 84%", "motion": "stretches Sb–S"}, {"frequency_cm-1": 268, "symmetry": "A (∥ b)", "relative_intensity": 0, "raman_active": true, "kinetic_energy": "S 98%", "motion": "stretches Sb–S"}, {"frequency_cm-1": 287, "symmetry": "B (⊥ b)", "relative_intensity": 73, "raman_active": true, "kinetic_energy": "S 82%, Sb 18%", "motion": "stretches Sb–S"}, {"frequency_cm-1": 303, "symmetry": "A (∥ b)", "relative_intensity": 20, "raman_active": true, "kinetic_energy": "S 86%", "motion": "stretches Sb–S"}, {"frequency_cm-1": 311, "symmetry": "B (⊥ b)", "relative_intensity": 68, "raman_active": true, "kinetic_energy": "S 81%, Sb 18%", "motion": "stretches Sb–S"}, {"frequency_cm-1": 319, "symmetry": "A (∥ b)", "relative_intensity": 0, "raman_active": true, "kinetic_energy": "S 87%", "motion": "stretches Sb–S"}, {"frequency_cm-1": 332, "symmetry": "B (⊥ b)", "relative_intensity": 23, "raman_active": true, "kinetic_energy": "S 86%", "motion": "stretches Sb–S"}, {"frequency_cm-1": 339, "symmetry": "A (∥ b)", "relative_intensity": 2, "raman_active": true, "kinetic_energy": "S 91%", "motion": "stretches Sb–S"}, {"frequency_cm-1": 341, "symmetry": "B (⊥ b)", "relative_intensity": 8, "raman_active": true, "kinetic_energy": "S 83%, Sb 16%", "motion": "stretches Sb–S"}, {"frequency_cm-1": 347, "symmetry": "A (∥ b)", "relative_intensity": 32, "raman_active": true, "kinetic_energy": "S 83%, Sb 17%", "motion": "stretches Sb–S"}]}, "ground_state": {"method": "r²SCAN+rVV10", "program": "dft", "energy_above_hull_meV_per_atom": 69, "magnetic_order": "none"}, "notes_on_the_results": {"notes": ["The Born charges, as means over directions and each element's atoms, are 2.84 for Ca, 3.51 for Sb and −2.46 for S. A line's dipole needn't follow from the mean Born charges, since their principal values run from 2.20 to 3.25 for Ca, from 1.40 to 5.79 for Sb and from −3.85 to −1.39 for S.", "The remaining notes are on the crystal's structure and ground state.", "The crystal's relaxation began in space group P1 with 14 atoms in the primitive cell, and ended within 0.03 Å of the higher symmetry of space group C2."]}, "run_times": {"this_property": ["r²SCAN+rVV10 finite-difference Γ-point phonons with their ground state (14 atoms, 4×4×4 k-mesh): 9.2 min on 16 vCPUs (Intel Xeon).", "r²SCAN DFPT permittivity and Born charges with their ground state (14 atoms, 4×4×4 k-mesh, further k-points of its own for the field's response): 59 s on 16 vCPUs (AMD EPYC).", "Together these used 2.7 vCPU-hours."]}}